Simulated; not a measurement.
{"formula": "La3PuO8", "space_group": "Cmcm", "property": "refractive index and optical absorption", "method": {"name": "r²SCAN by independent particles, moved to HSE06's gap, without excitons, local fields, phonons or spin–orbit coupling", "program": "dft", "known_error": "We have no test on magnets, and in our tests on 54 other crystals with direct gaps over 1.2 eV, it missed the refractive index measured below the gap by 3% on average."}, "notes": ["Spin–orbit coupling, which is left out, splits a partly filled f shell, and may change the gap and this spectrum markedly.", "The onsets share the error of HSE06's gap. We have no test on such magnets, and in our tests on four magnetic dioxides of actinides HSE06 missed the measured gap by 0.3 eV on average.", "The remaining notes are on the crystal's structure and ground state.", "A partly filled 5f shell has several states in r²SCAN, and a calculation can end in one that is up to 0.1 eV per atom above the lowest, with another gap and another ranking of the magnetic orders.", "r²SCAN puts the filled 5f levels of plutonium too high and the empty ones too low, so the real gap may be much wider than r²SCAN's, as it was by 1.5 to 2 eV in our tests of three dioxides.", "With spin–orbit coupling a gap in r²SCAN is usually too narrow, so it needn't be nearer the real one than the gap without.", "r²SCAN can choose the wrong magnetic order, or give one to a crystal that really has none."], "caution": "The crystal's structure or ground state is in some doubt; see the notes after the results.", "structure": {"cell": {"a": 8.903, "b": 12.454, "c": 6.422}, "sites": [["La", "4c", 0, 0.1027, 0.25], ["La", "8g", 0.218, 0.3921, 0.25], ["Pu", "4c", 0, 0.6852, 0.25], ["O", "4c", 0, 0.5262, 0.25], ["O", "4c", 0, 0.8429, 0.25], ["O", "8e", 0.1614, 0, 0], ["O", "8f", 0, 0.3067, 0.0573], ["O", "8g", 0.2274, 0.6941, 0.25]], "relaxed_in": "r²SCAN", "starting_structure": "a guess, made by putting other elements into another crystal's structure, and relaxing or resizing it with learned potentials"}, "values": {"refractive_index_at_long_wavelengths": 2.24, "electronic_permittivity": 5.01, "refractive_index_at_589_nm": 2.34, "refractive_index_at_589_nm_by_polarisation": {"along a": 2.34, "along b": 2.33, "along c": 2.36}, "birefringence_at_long_wavelengths": 0.019, "birefringence_at_589_nm": 0.028, "abbe_number": 14, "onset_of_direct_absorption_at_1_per_μm_eV": 3.15, "onset_above_band_gap_eV": 0.12, "onset_of_direct_absorption_at_10_per_μm_eV": 3.45, "direct_absorption_at_589_nm_per_μm": 0, "efficiency_of_an_ideal_solar_cell_0.5_μm_thick_by_direct_absorption_percent": 3.1}, "ground_state": {"method": "r²SCAN", "program": "dft", "energy_above_hull_meV_per_atom": 0, "magnetic_order": "antiferromagnetic"}, "notes_on_the_results": {"notes": ["Every transition is moved up by 1.13 eV, which makes the least direct gap 3.03 eV, as in HSE06. That is also its band gap.", "The transition across r²SCAN's least direct gap is forbidden or nearly so: its Kane energy 2|p|²/m is under 0.01 eV. The first transition at that point whose mean Kane energy is 1 eV or more lies 2.82 eV higher.", "The polarisations' onsets lie close together: their spread, from where one reaches 1 per μm to where all do, is 0.02 eV.", "Up to 10 eV, the mean ε₂, smoothed by 0.1 eV, has peaks of 3.4 at 3.9 eV, 3.0 at 4.7 eV and 5.6 at 7.2 eV.", "Sunlight (AM1.5G) offers 1.7 mA/cm² above the band gap of 3.03 eV, of which a film 500 nm thick on a mirror, with no reflection at its front, absorbs 1.3. With only the radiative loss of a perfect absorber with that gap, a film's efficiency would be 3.1%.", "In a magnet one shift for all transitions is crude, and those within an ion's own shell, which colour many such crystals, are missing. With Pu, spin–orbit coupling could lower the edge by anything from almost nothing to about 1.2 eV, and no value from this spectrum is corrected for that. If p, d or f levels of Pu form a band edge, spin–orbit coupling mixes them, which can brighten a weak or forbidden transition, though not one that parity forbids. r²SCAN misplaces the f levels of La and Pu, so the transitions from or to them are unreliable.", "The remaining notes are on the crystal's structure and ground state.", "The ground state's moments on plutonium are the spins alone, without the orbital moments that spin–orbit coupling brings. The real moments on plutonium, and their order, may be quite different, or they may vanish.", "The ground state's band edges weren't searched for again with spin–orbit coupling, so its gap with that may be too wide."]}, "run_times": {"this_property": ["HSE06 single point with band energies, 2 runs (48 atoms, 12 k-points, bands at 5 k-points, spin-polarised): 23 to 25 min each on 32 vCPUs (AMD EPYC).", "PBEsol+U single point, 2 runs (48 atoms, 4 k-points, spin-polarised): 80 to 86 s each on 4 vCPUs (Intel Xeon).", "PBEsol+U search for the lowest filling of the orbitals (48 atoms, 4 k-points, spin-polarised, light settings): 4.2 min on 4 vCPUs (Intel Xeon).", "r²SCAN single point with independent-particle optics, 2 runs (48 atoms, 72 k-points, spin-polarised): 11 min (1 k-point for the optics, 261 empty bands) and 2.9 h (341 empty bands, k·p interpolation between the k-points) on 16 vCPUs (AMD EPYC).", "Together these used 76 vCPU-hours."]}}